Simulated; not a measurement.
{"formula": "Hf6NbRh5", "space_group": "Immm", "property": "relaxed structure and formation energy", "method": {"name": "r²SCAN", "program": "dft", "known_error": "On alloys and other crystals with few anions or none in our tests, it missed measured formation enthalpies by 0.05 eV per atom and volumes by 1.5% on average. Its competing phases and elements may have used any of our builds. Put on one zero, their energies agreed within 0.13 meV per atom in nine of ten, but about one magnetic run in fifty ended in another state."}, "notes": ["A learned potential took the relaxation's first steps, and DFT finished it. No distortion of lower symmetry was looked for, except any that an order of spins or orbitals brings, so the crystal may be unstable against one.", "The values with spin–orbit coupling rest on a further run, with no atom moved. All the others leave it out.", "The hull is built from a list of measured and predicted phases of these elements, in the same method. Most of those were relaxed by a learned potential and then loosely by DFT, which in a few left the potential's cell as it was.", "In our tests the cohesive energies of 22 transition metals missed by 0.4 eV per atom on average, and a compound carries its elements' errors in proportion.", "The states at the Fermi level are averaged over about 0.1 eV.", "A label such as Hf1 counts that element's sites, in the structure's order.", "The formation energy is relative to hcp Hf, bcc Nb and fcc Rh.", "Our list of phases has no other structure of this formula, so none was compared."], "structure": {"cell": {"a": 4.578, "b": 6.665, "c": 13.72}, "sites": [["Hf", "4g", 0, 0.2507, 0], ["Hf", "8l", 0, 0.2497, 0.3327], ["Nb", "2b", 0, 0.5, 0.5], ["Rh", "2c", 0.5, 0.5, 0], ["Rh", "4i", 0, 0, 0.1697], ["Rh", "4j", 0.5, 0, 0.3322]], "relaxed_in": "r²SCAN", "before_relaxation": {"source": "a calculated one from the Alexandria database", "space_group": "Immm", "cell": {"a": 4.616, "b": 6.648, "c": 13.839}, "sites": [["Hf", "4g", 0, 0.251, 0], ["Hf", "8l", 0, 0.2494, 0.333], ["Nb", "2b", 0, 0.5, 0.5], ["Rh", "2c", 0.5, 0.5, 0], ["Rh", "4i", 0, 0, 0.1684], ["Rh", "4j", 0.5, 0, 0.3312]]}}, "values": {"formation_energy_eV_per_atom": -0.764, "energy_above_hull_meV_per_atom": 30, "cohesive_energy_eV_per_atom": 6.75, "band_gap_eV": 0.0, "states_at_fermi_level_per_eV_per_atom": 0.64, "unenhanced_sommerfeld_coefficient_mJ_per_K2_per_mol_of_atoms": 1.52, "density_g_per_cm3": 13.32, "volume_Å3_per_atom": 17.44, "magnetic_order": "none", "formation_energy_with_spin_orbit_eV_per_atom": -0.771, "band_gap_with_spin_orbit_eV": 0.0, "states_at_fermi_level_with_spin_orbit_per_eV_per_atom": 0.65, "dimensions_of_bonding": 3, "is_polar": false, "nearest_neighbours_Å": {"Hf–Rh": 2.79, "Hf–Nb": 2.83}, "neighbours": {"Hf1": "6 Rh (2 at 2.83, 2 at 2.84 and 2 at 2.87 Å), 2 Nb at 2.83 Å and 6 Hf (4 at 3.24, 1 at 3.32 and 1 at 3.34 Å)", "Hf2": "7 Rh (1 at 2.79, 1 at 2.81 and 5 at 2.83 Å), 1 Nb at 2.84 Å and 6 Hf at 3.22 to 3.34 Å", "Nb": "8 Hf (4 at 2.83 and 4 at 2.84 Å) and 6 Rh (4 at 3.26 and 2 at 3.33 Å)", "Rh1": "8 Hf at 2.83 Å, 4 Rh at 3.25 Å and 2 Nb at 3.33 Å", "Rh2": "8 Hf (2 at 2.79, 4 at 2.83 and 2 at 2.87 Å), 4 Rh (2 at 3.20 and 2 at 3.33 Å) and 2 Nb at 3.26 Å", "Rh3": "8 Hf (2 at 2.81, 4 at 2.83 and 2 at 2.84 Å) and 6 Rh (2 at 3.20, 2 at 3.25 and 2 at 3.33 Å)"}, "lowest_mixture_of_other_formulas": [{"formula": "HfRh", "space_group": "Cmcm", "share_of_atoms": 0.667, "formation_energy_eV_per_atom": -0.946, "structure_is_by_analogy": true}, {"formula": "Hf2Nb2Rh", "space_group": "I4/mmm", "share_of_atoms": 0.208, "formation_energy_eV_per_atom": -0.403, "structure_is_from": "Alexandria"}, {"formula": "Hf2Rh", "space_group": "Fd-3m", "share_of_atoms": 0.125, "formation_energy_eV_per_atom": -0.639, "structure_is_from": "the Materials Project"}], "energy_above_that_mixture_meV_per_atom": 30}, "notes_on_the_results": {"notes": ["No lower state came from starting with parallel or opposed spins."]}, "run_times": {"relaxation_and_ground_state": ["The learned potential PET-MAD, first guess at the structure, which DFT may not use (12 atoms): 12 s on 4 vCPUs (AMD EPYC).", "r²SCAN single point, 9 runs (12 atoms): from 17 s (160 k-points, light settings) to 48 s (160 k-points, spin-polarised, light settings) on 4 vCPUs (AMD EPYC), summing to 4.7 min.", "r²SCAN single point, 2 runs: 15 s (12 atoms, 432 k-points) and 28 s (24 atoms, 80 k-points, spin-polarised, light settings) on 16 vCPUs (AMD EPYC).", "r²SCAN relaxation, 2 runs (12 atoms, 5 steps): 14 s (192 k-points) and 24 s (432 k-points) on 16 vCPUs (AMD EPYC).", "r²SCAN single point with band energies (12 atoms, 192 k-points, bands at 175 k-points): 17 s on 16 vCPUs (AMD EPYC).", "r²SCAN single point with density of states (12 atoms, 135 k-points, 1,080-point k-mesh for the density of states): 17 s on 16 vCPUs (AMD EPYC).", "r²SCAN+SOC single point with density of states (12 atoms, 135 k-points, 1,080-point k-mesh for the density of states): 80 s on 16 vCPUs (AMD EPYC).", "Together these used 71 vCPU-minutes."]}}